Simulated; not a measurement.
{"formula": "Ti5Rh6Cu", "space_group": "Immm", "property": "Bader charges", "method": {"name": "r²SCAN, with Bader's analysis of the density", "program": "our DFT code", "known_error": "In our tests on over 100 crystals, our DFT code's and VASP's mean charges of an element differed by 0.01 e in the median, and by about 0.3 e at most, in perchlorates, where our DFT code's match a calculation with all the electrons."}, "notes": ["Sites are numbered by element in the order of the structure's list, and are given only where an element's atoms differ by 0.05 e or more.", "A Bader charge is not an oxidation state: in a salt it's usually smaller, and in an alloy it also counts how the atoms share the space.", "Our own script averages the atoms' charges, and gives any maximum of the density on a bond between two like atoms of a non-metal or metalloid to those atoms.", "Electrons between the atoms, as in an electride, count as an atom's unless the density has a maximum there."], "values": {"mean_charges_e": {"Ti": 1.5, "Rh": -1.23, "Cu": -0.11}, "charges_of_unlike_sites_e": {"Rh1": -1.18, "Rh2": -1.26}, "mean_basin_volumes_Å3": {"Ti": 9.2, "Rh": 19.0, "Cu": 12.6}}, "structure": {"cell": {"a": 4.176, "b": 6.658, "c": 12.42}, "sites": [["Ti", "2a", 0, 0, 0], ["Ti", "4i", 0, 0, 0.3533], ["Ti", "4j", 0.5, 0, 0.1773], ["Rh", "4h", 0, 0.2721, 0.5], ["Rh", "8l", 0, 0.2368, 0.1687], ["Cu", "2d", 0.5, 0, 0.5]], "relaxed_in": "r²SCAN", "starting_structure": "a calculated one from the Alexandria database"}, "ground_state": {"method": "r²SCAN", "program": "our DFT code", "energy_above_hull_meV_per_atom": 15, "magnetic_order": "none"}, "run_times": {"this_property": ["Our DFT code, r²SCAN single point with Bader charges (12 atoms, 480 k-points): 53 s on 4 vCPUs (AMD EPYC)."]}}